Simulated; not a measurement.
{"formula": "InAlP2", "space_group": "P-4m2", "property": "shifts of the vibrations at Γ with pressure", "method": {"name": "harmonic modes at Γ, from force constants by perturbation theory in r²SCAN, in cells with 2% less and more volume, with the shape and atoms relaxed", "program": "The DFT code, with our own scripts for the modes and their slopes", "known_error": "In our tests on 14 insulators without moments, half of 62 measured slopes, all under 10 cm⁻¹ per GPa, were met within 0.4, and nine in ten within 1.1."}, "notes": ["A Grüneisen parameter is −d ln ν/d ln V, and a slope is that times the frequency over the bulk modulus, both at zero pressure and 0 K.", "In our tests, two codes' Grüneisen parameters differed by up to 0.15 for lines above 170 cm⁻¹, and mostly by up to 0.4 for those from 90 to 150, and none under 90 was compared. For a line near 90 cm⁻¹ that pressure softens fast, they were −5.9 and −4.4.", "Polar modes are taken at their transverse frequencies.", "The remaining notes are on the crystal's structure and ground state.", "The gap in r²SCAN is typically 20 to 30% too narrow, by our tests."], "caution": "The crystal's structure or ground state is in some doubt; see the notes after the results.", "structure": {"cell": {"a": 4.017, "c": 5.693}, "sites": [["In", "1a", 0, 0, 0], ["Al", "1c", 0.5, 0.5, 0.5], ["P", "2g", 0, 0.5, 0.2725]], "relaxed_in": "r²SCAN", "starting_structure": "a calculated one, made by putting other elements into a structure from the Materials Project or the Crystallography Open Database and relaxing it with the learned potential PET-OMat"}, "values": {"highest_mode_slope_cm-1_per_GPa": 8.4, "highest_mode_gruneisen_parameter": 1.61, "least_gruneisen_parameter_of_modes_from_50_cm-1": -1.2, "modes": [{"frequency_cm-1": 107, "symmetry": "E", "allowed_in": "Raman and infrared", "gruneisen_parameter": -1.2, "slope_cm-1_per_GPa": -1.6, "kinetic_energy_and_motion": "P 36%, Al 35%, In 29%"}, {"frequency_cm-1": 255, "symmetry": "B2", "allowed_in": "Raman and infrared", "gruneisen_parameter": 1.14, "slope_cm-1_per_GPa": 3.7, "kinetic_energy_and_motion": "In 44%, P 36%, Al 21%; stretches In–P"}, {"frequency_cm-1": 317, "symmetry": "E", "allowed_in": "Raman and infrared", "gruneisen_parameter": 1.19, "slope_cm-1_per_GPa": 4.8, "kinetic_energy_and_motion": "P 85%; stretches In–P"}, {"frequency_cm-1": 340, "symmetry": "A1", "allowed_in": "Raman", "gruneisen_parameter": 1.16, "slope_cm-1_per_GPa": 5.0, "kinetic_energy_and_motion": "P 100%; stretches In–P"}, {"frequency_cm-1": 406, "symmetry": "B2", "allowed_in": "Raman and infrared", "gruneisen_parameter": 1.06, "slope_cm-1_per_GPa": 5.4, "kinetic_energy_and_motion": "Al 66%, P 34%; stretches Al–P"}, {"frequency_cm-1": 413, "symmetry": "E", "allowed_in": "Raman and infrared", "gruneisen_parameter": 1.61, "slope_cm-1_per_GPa": 8.4, "kinetic_energy_and_motion": "Al 51%, P 48%; stretches Al–P"}], "bulk_modulus_GPa": 79, "percent_change_of_axes_for_1_percent_of_volume": {"a": 0.33, "c": 0.34}}, "ground_state": {"method": "r²SCAN", "program": "dft", "energy_above_hull_meV_per_atom": 14, "magnetic_order": "none"}, "notes_on_the_results": {"notes": ["A separate calculation of its harmonic spectrum, by frozen waves, found no imaginary mode at its own wavevectors.", "The remaining notes are on the crystal's structure and ground state.", "Another structure of this formula, one from Alexandria in space group I-42d, lies 14 meV per atom below the crystal."]}, "run_times": {"this_property": ["r²SCAN relaxation in a fixed cell, 5 runs (4 atoms, 392 k-points): from 8 s (1 step) to 12 s (3 steps) on 4 vCPUs (AMD EPYC), summing to 48 s.", "r²SCAN DFPT Γ-point phonons with their ground state, 3 runs (4 atoms, 150 k-points): 10 to 11 s each on 4 vCPUs (AMD EPYC), summing to 31 s.", "Together these used 5.3 vCPU-minutes."]}}